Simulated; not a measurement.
{"material": "amorphous Si₇₈B₁₃Al₉ oxynitride with 10% N", "nominal_atomic_percent": {"Al": 3.21, "B": 4.64, "N": 6.43, "O": 57.86, "Si": 27.86}, "how_its_cells_were_made": "The learned potential PET-MAD-S 1.6 cooled 6 melts of about 98 atoms (starting temperature 4300 to 4400 K) at 120 K/ps, with its pressure corrected to DFT's, to 45% of their starting temperature, and then to 300 K in a few ps. VASP, in r²SCAN+rVV10 without spin, then relaxed each glass's atoms and volume at 0 K. Springs kept the hot anions from pairing. So fast a quench leaves more disorder than a real glass has, and the composition may really crystallise or unmix.", "cell": "Number 3 of 6. One cell's values scatter about the glass's.", "atoms_in_the_cell": {"Al": 3, "B": 5, "N": 6, "O": 57, "Si": 27}, "structure": {"method": "A learned potential's quench, last relaxed in r²SCAN+rVV10 by our DFT code.", "cubic_cell_side_angstrom": 11.303, "positions_angstrom": {"Al": [[4.88, 2.38, 0.49], [10.66, 5.94, 6.79], [8.24, 10.33, 2.13]], "B": [[10.19, 2.68, 1.3], [7.26, 2.68, 10.08], [7.82, 1.61, 0.87], [10.09, 8.92, 5.99], [8.94, 7.07, 4.72]], "N": [[0.45, 6.42, 1.0], [10.29, 8.75, 7.37], [0.01, 9.29, 5.36], [9.4, 10.44, 3.64], [7.56, 8.64, 7.85], [6.72, 8.66, 10.45]], "O": [[4.51, 4.74, 8.56], [1.85, 6.68, 3.26], [9.08, 6.22, 1.45], [3.61, 2.23, 8.67], [4.12, 1.06, 10.97], [5.27, 2.95, 6.84], [4.58, 8.24, 0.54], [8.77, 9.23, 0.93], [2.59, 3.87, 6.95], [0.71, 11.07, 3.32], [9.33, 8.21, 9.86], [4.36, 2.27, 4.64], [6.76, 2.17, 0.03], [7.59, 0.53, 1.56], [11.27, 4.16, 6.01], [8.2, 1.96, 9.42], [7.24, 10.41, 5.68], [2.9, 6.52, 11.11], [6.6, 6.88, 1.46], [11.22, 2.12, 4.35], [2.54, 8.93, 10.15], [6.12, 10.55, 8.24], [3.43, 10.94, 8.77], [10.89, 2.84, 9.92], [6.77, 3.84, 9.6], [2.26, 4.61, 1.61], [9.36, 6.34, 7.9], [0.72, 2.15, 7.7], [8.37, 10.73, 10.16], [2.1, 8.52, 1.38], [8.94, 2.39, 0.82], [2.02, 9.1, 7.55], [11.04, 1.72, 1.79], [8.88, 8.45, 5.26], [9.84, 6.28, 5.25], [7.43, 4.55, 2.63], [10.14, 5.32, 10.46], [8.54, 0.08, 7.61], [1.4, 4.55, 10.45], [2.18, 1.88, 3.02], [1.64, 1.1, 9.97], [11.22, 8.56, 2.79], [0.26, 4.73, 8.2], [10.51, 0.48, 9.16], [3.01, 4.22, 3.91], [7.0, 2.29, 4.47], [8.03, 6.85, 3.75], [5.75, 6.21, 10.37], [10.55, 3.99, 1.31], [0.38, 4.59, 3.55], [9.18, 3.8, 4.39], [7.07, 9.55, 3.22], [4.58, 8.54, 8.58], [0.81, 6.91, 6.73], [4.55, 2.63, 2.14], [6.36, 4.46, 5.0], [4.6, 3.91, 11.06]], "Si": [[7.57, 3.8, 4.09], [8.89, 0.51, 9.12], [1.02, 3.64, 7.19], [8.35, 9.19, 10.71], [0.69, 8.51, 6.82], [7.73, 6.13, 2.32], [1.88, 5.06, 3.14], [9.09, 7.88, 8.28], [0.34, 1.6, 9.2], [7.41, 10.28, 7.27], [5.38, 4.71, 9.94], [8.05, 9.79, 4.44], [3.52, 2.74, 3.34], [5.68, 2.95, 5.28], [3.04, 8.11, 0.14], [10.78, 3.66, 4.49], [6.15, 8.99, 8.85], [3.25, 0.98, 9.64], [1.02, 7.59, 2.15], [1.81, 5.51, 0.37], [11.25, 4.4, 9.78], [11.0, 9.88, 3.76], [0.66, 1.36, 3.1], [10.32, 5.52, 0.78], [4.0, 3.44, 7.73], [5.93, 7.46, 0.09], [3.15, 9.36, 8.71]]}}, "density": {"method": "The volume that VASP's r²SCAN+rVV10 gave after the learned potential's quench.", "known_error": "It was 4% from the measured density (root mean square) in 45 oxide glasses and dense films.", "g_per_cm3": 2.17}, "thermal_conductivity": {"method": "Calculated by the harmonic theory of Allen and Feldman, in r²SCAN+rVV10 without spin, by our plane-wave PAW DFT code. That relaxed the cell's atoms again at its volume, to 0.003 eV/Å, and found its force constants by perturbation theory, at 500 eV and Γ. They were interpolated to 4×4×4 wavevectors, with the long-ranged forces of the Born charges. A mode's diffusivity sums its couplings to the others by the heat flux, and we gave that sum's delta function a Gaussian's standard deviation of 1.6 meV, which is four spacings of the lower half of the modes. The modes have Bose–Einstein statistics, and the structure is frozen at every temperature. Anharmonicity, the long free paths of sound waves, any electrons' heat and a film's interfaces are left out.", "known_error": "It usually reads low, and it failed its check on films. For about 55 bulk oxide glasses at room temperature, it gave a median 0.8 of the measured value, and 0.65 to 1.1 for eight in ten. About a quarter of those were measured as diffusivities, which we multiplied by our own heat capacities. For 19 oxide and nitride films the median was 0.8 too, but that range was 0.5 to 1.6, and it predicted the changes between one laboratory's films no better than assuming none. In–Zn and In–Ga–Zn oxides read 0.45 to 0.75, and no oxide of Hf or Zr could be checked. Other temperatures are nearly unchecked, and the cold values can be much lower still, as Si₃N₄'s was at 100 K.", "at_300_k_w_per_m_k": 0.846, "along_x_y_and_z_at_300_k_w_per_m_k": [0.936, 0.723, 0.879], "by_temperature_w_per_m_k": {"100 K": 0.402, "150 K": 0.57, "200 K": 0.69, "250 K": 0.779, "300 K": 0.846, "400 K": 0.938, "500 K": 0.996, "600 K": 1.03}}, "dielectric_response": {"method": "Perturbation theory in r²SCAN+rVV10 by our DFT code, on a shifted 2×2×2 mesh, with the ions' part from the harmonic modes at Γ. One soft mode can dominate that part in a cell.", "known_error": "These weren't themselves checked against measurements. In 356 oxide cells both constants were a median 2% above those of a method in VASP, whose static constant erred by about 25% against measured oxides. That one was 1.6 to 1.8 times too high for five of nine films with much La or Zr, and only 0.4 to 0.6 of the four highest measured constants, those of Nb₂O₅, SrTa₂O₆, LaLuO₃ and a bismuth borate.", "electronic_dielectric_constant": 2.23, "static_dielectric_constant": 3.91, "mean_born_charges_e": {"Al": 2.64, "B": 2.09, "N": -1.86, "O": -1.61, "Si": 3.12}}, "run_times": ["r²SCAN+rVV10 relaxation, perturbation theory with a field and Allen–Feldman sums in our DFT code (98 atoms): 442 s on 16 vCPUs (AMD EPYC)."]}